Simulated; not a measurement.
{"formula": "C12H22CoO6", "space_group": "P-1", "property": "Bader charges", "method": {"name": "r²SCAN+rVV10, with Bader's analysis of the density", "program": "our DFT code", "known_error": "In our tests on over 100 crystals, our DFT code's and VASP's mean charges of an element differed by 0.01 e in the median, and by about 0.3 e at most, in perchlorates, where our DFT code's match a calculation with all the electrons."}, "notes": ["Sites are numbered by element in the order of the structure's list, and are given only where an element's atoms differ by 0.05 e or more.", "A Bader charge is not an oxidation state: in a salt it's usually smaller, and in an alloy it also counts how the atoms share the space.", "Our own script averages the atoms' charges, and gives any maximum of the density on a bond between two like atoms of a non-metal or metalloid to those atoms.", "The remaining notes are on the crystal's structure and ground state.", "Without a U, the gap in r²SCAN+rVV10 of a compound with moments on an open d shell can be several times too narrow.", "r²SCAN+rVV10 can choose the wrong magnetic order, or give one to a crystal that really has none."], "caution": "The crystal's structure or ground state is in some doubt; see the notes after the results.", "structure": {"cell": {"a": 5.243, "b": 7.706, "c": 9.358, "alpha": 105.55, "beta": 91.51, "gamma": 106.12}, "sites": [["Co", "1a", 0, 0, 0], ["H", "2i", 0.0543, 0.7807, 0.2157], ["H", "2i", 0.1145, 0.7157, 0.4562], ["H", "2i", 0.2314, 0.4294, 0.4297], ["H", "2i", 0.4034, 0.8108, 0.2129], ["H", "2i", 0.4067, 0.8312, 0.5855], ["H", "2i", 0.2171, 0.5443, 0.7311], ["H", "2i", 0.3683, 0.4452, 0.845], ["H", "2i", 0.1667, 0.5866, 0.1225], ["H", "2i", 0.2303, 0.966, 0.5241], ["H", "2i", 0.3653, 0.8022, 0.9753], ["H", "2i", 0.4029, 0.3879, 0.6505], ["C", "2i", 0.0472, 0.8359, 0.6853], ["C", "2i", 0.1832, 0.3165, 0.3262], ["C", "2i", 0.2068, 0.7397, 0.1496], ["C", "2i", 0.2061, 0.8348, 0.5535], ["C", "2i", 0.3617, 0.3325, 0.2185], ["C", "2i", 0.3939, 0.4999, 0.7484], ["O", "2i", 0.1353, 0.977, 0.7988], ["O", "2i", 0.1926, 0.7953, 0.0165], ["O", "2i", 0.3376, 0.211, 0.0916]], "relaxed_in": "r²SCAN+rVV10", "starting_structure": "a measured one from the Crystallography Open Database"}, "values": {"mean_charges_e": {"Co": 1.47, "H": 0.09, "C": 0.32, "O": -1.22}, "charges_of_unlike_sites_e": {"H1": 0.05, "H2": 0.02, "H3": 0.02, "H4": 0.05, "H5": 0.05, "H6": 0.05, "H7": 0.05, "H8": 0.02, "H9": 0.04, "H10": 0.64, "H11": 0.02, "C1": 0.85, "C2": -0.08, "C3": 0.46, "C4": -0.05, "C5": 0.8, "C6": -0.05}, "mean_basin_volumes_Å3": {"Co": 8.9, "H": 6.2, "C": 9.4, "O": 14.9}}, "ground_state": {"method": "r²SCAN+rVV10", "program": "our DFT code", "energy_above_hull_meV_per_atom": 140, "magnetic_order": "ferromagnetic", "kind_of_order_is_decided_in_this_method": false}, "notes_on_the_results": {"notes": ["The remaining notes are on the crystal's structure and ground state.", "Its volume ends 12% smaller and its cell's b ends 10% shorter than in the measured structure from which it began. The calculation leaves out thermal and zero-point expansion.", "The magnetic order is undecided, since the lowest states are too close to rank with confidence."]}, "run_times": {"this_property": ["Our DFT code, r²SCAN+rVV10 single point with Bader charges (41 atoms, 120 k-points, spin-polarised): 75 s on 16 vCPUs (AMD EPYC)."]}}